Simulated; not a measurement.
{"formula": "C9H10N6O9Zn", "space_group": "P-1", "property": "orbital make-up of the electronic states", "method": {"name": "r²SCAN+rVV10, with Löwdin's projections of the states", "program": "our DFT code", "known_error": "In our tests on 61 crystals, our DFT code and VASP agreed within 0.05 eV on a centre and 1 point on a share nine times in ten, but another choice of orbitals often changes a share by 10 to 60% of itself, and typically moves a centre by 0.1 eV, or by 0.3 for an early metal's d and 0.7 for a metal's p."}, "notes": ["Our DFT code projects the states on free atoms' orbitals, made orthogonal by Löwdin's method, and our own script averages over energy, so counts and shares are approximate.", "A shell's centre is the mean energy of the middle 80% of its filled states, over all its element's atoms, and its marks are the means around their 10% and 90% points. Its count includes its share of the bonds, so a formally empty shell has one too.", "In our tests against measurement (in arXiv:1505.05245 and arXiv:2007.11150), r²SCAN put the d states of Zn and Cd 1.6 to 3.2 eV too high.", "Energies are from the valence-band top, and states are counted down to −12 eV, or −17 for Zn 3d. A shell may have gaps between its marks, so its centre is a mean and needn't be a level. Weight in a distant band can pull a mark far out, and the centre too.", "The shares of the highest filled and the lowest empty state are means over any states that are degenerate with them. Those within 0.3 eV can differ, since a flatter band nearby can outweigh that state.", "The rest of the states lies in shells that aren't named, such as most elements' outer s, or in no orbital, as between the atoms. Most metals' empty p shells aren't projected on, so their neighbours' counts and shares take in part of that weight.", "The remaining notes are on the crystal's structure and ground state.", "In a crystal of molecules, the gap in r²SCAN+rVV10 was typically 35 to 45% narrower than by G₀W₀ in our tests."], "caution": "Some of these results are doubtful; see the notes after them.", "values": {"filled_shells": {"Zn 3d": {"electrons_per_atom": 10.0, "centre_eV": -4.3, "lower_mark_eV": -5.4, "upper_mark_eV": -2.4}, "C 2p": {"electrons_per_atom": 2.7, "centre_eV": -5.17, "lower_mark_eV": -9.9, "upper_mark_eV": -1.2}, "O 2p": {"electrons_per_atom": 4.6, "centre_eV": -3.58, "lower_mark_eV": -8.4, "upper_mark_eV": -0.8}, "N 2p": {"electrons_per_atom": 2.8, "centre_eV": -5.48, "lower_mark_eV": -9.8, "upper_mark_eV": -1.4}, "H 1s": {"electrons_per_atom": 0.6, "centre_eV": -6.25, "lower_mark_eV": -10.0, "upper_mark_eV": -3.2}}, "shares_within_0.3_eV_of_the_valence_band_top_percent": {"O 2p": 65, "C 2p": 21, "N 2p": 8, "Zn 3d": 4, "the rest": 2}, "shares_within_0.3_eV_of_the_conduction_band_bottom_percent": {"C 2p": 60, "N 2p": 34, "O 2p": 1, "the rest": 4}, "shares_of_the_highest_filled_state_percent": {"C 2p": 73, "N 2p": 17, "O 2p": 9, "the rest": 1}, "shares_of_the_lowest_empty_state_percent": {"C 2p": 61, "N 2p": 31, "O 2p": 3, "H 1s": 1, "the rest": 5}}, "structure": {"cell": {"a": 7.047, "b": 9.845, "c": 10.649, "alpha": 76.17, "beta": 73.95, "gamma": 80.81}, "sites": [["Zn", "2i", 0.2196, 0.1983, 0.2682], ["C", "2i", 0.0906, 0.3079, 0.8717], ["C", "2i", 0.1084, 0.3119, 0.9973], ["C", "2i", 0.1404, 0.1806, 0.8296], ["C", "2i", 0.2056, 0.0621, 0.9137], ["C", "2i", 0.2205, 0.0757, 0.0375], ["C", "2i", 0.2357, 0.5736, 0.4062], ["C", "2i", 0.2876, 0.9619, 0.1355], ["C", "2i", 0.3423, 0.8197, 0.1445], ["C", "2i", 0.4291, 0.634, 0.3322], ["O", "2i", 0.0544, 0.7015, 0.6694], ["O", "2i", 0.077, 0.6351, 0.3875], ["O", "2i", 0.1585, 0.9067, 0.6362], ["O", "2i", 0.2572, 0.4545, 0.4878], ["O", "2i", 0.2883, 0.156, 0.4525], ["O", "2i", 0.3276, 0.3939, 0.2109], ["O", "2i", 0.3686, 0.7215, 0.6085], ["O", "2i", 0.3823, 0.5385, 0.8999], ["O", "2i", 0.4348, 0.7582, 0.8614], ["N", "2i", 0.1725, 0.1991, 0.0779], ["N", "2i", 0.197, 0.7786, 0.6374], ["N", "2i", 0.3026, 0.9928, 0.2498], ["N", "2i", 0.3627, 0.8813, 0.3278], ["N", "2i", 0.3884, 0.7763, 0.2633], ["N", "2i", 0.5083, 0.367, 0.1478], ["H", "2i", 0.0384, 0.4023, 0.809], ["H", "2i", 0.0731, 0.4074, 0.0359], ["H", "2i", 0.1221, 0.418, 0.5343], ["H", "2i", 0.1279, 0.1737, 0.7322], ["H", "2i", 0.2449, 0.9614, 0.8839], ["H", "2i", 0.4216, 0.1815, 0.4427], ["H", "2i", 0.277, 0.0608, 0.5054], ["H", "2i", 0.3518, 0.7499, 0.0783], ["H", "2i", 0.513, 0.5706, 0.26], ["H", "2i", 0.5159, 0.634, 0.4023]], "relaxed_in": "r²SCAN+rVV10", "starting_structure": "a measured one from the Crystallography Open Database"}, "ground_state": {"method": "r²SCAN+rVV10", "program": "our DFT code", "energy_above_hull_meV_per_atom": 418, "magnetic_order": "none"}, "notes_on_the_results": {"notes": ["What a shell has below the lowest energy that is counted, as in the 2s bands of N, O and F, is left out, so its count can be short. That limit may run through a band here, so the marks and centres of H 1s may depend on it.", "The remaining notes are on the crystal's structure and ground state.", "Its volume ends 6% smaller than in the measured structure from which it began. The calculation leaves out thermal and zero-point expansion."]}, "run_times": {"this_property": ["Our DFT code, r²SCAN+rVV10 single point with density of states (70 atoms, 36 k-points, 324-point k-mesh for the density of states): 7.1 min on 16 vCPUs (Intel Xeon)."]}}